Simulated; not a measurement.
{"series": "H₂ molecules in amorphous In–Ga–Zn oxides in which Zn is 5/6 of the cations", "what_changes": "how much of the rest is Ga, in place of In, and the rate of cooling where the members' names differ in it", "about": "These values are gathered from the members' own records, and the series may have further members that aren't given here. A pair of members is compared in the methods that have both. The methods disagree on it if two put it in opposite orders, each by more than any stated margin, and it's otherwise too close to tell if one is within that margin. Signs are counted likewise. A percentage is null where the mean size is within the margin. Agreement between methods doesn't show that they're right.", "quantities": [{"quantity": "the mean over sites of the formation energy at charge 0, where H₂ stays whole, in eV", "methods_and_checks": ["Plane-wave PAW DFT, in periodic amorphous cells of about 72 metal atoms that a learned potential quenched and r²SCAN relaxed. r²SCAN found the structures, and the hybrids are single points there. DD-PBE0 has 1/ε∞ of exact exchange, and HISS is a double range-separated hybrid. \"HSE06, relaxed\" is no single point, but has each structure converged again in HSE06. At each charge DFT relaxed starting structures about the site, and for a full shell that stayed there a learned potential proposed more. The lowest form at the site was taken, which needn't be the lowest in the cell. Where hops were searched, it then settled, step by step, into any lower minimum that it reaches with its electrons kept, either over less than 0.2 eV or, if that minimum is no hop away, by a way no higher than its lowest hop. Values are for the settled form unless they say otherwise. Only intact H₂ was searched, and a split pair may lie lower. Its turning is treated as a harmonic vibration, which is crude in a wide void. A formation energy has the Fermi level at the conduction edge, counts O from ½O₂ and H from ½H₂ at rest, and has Kumagai and Oba's correction for a charge's images. A level (q/q′) is the Fermi level at which those charges tie. Levels are counted from the same method's conduction edge in the perfect cell, with its atoms at rest, so a negative one is in the gap and a positive one in the band. A site that has no such form, as one that traps nothing, has no value. Two sites of a cell that give the same values, as where they lead to one form, count once. The methods share their sites, so they can agree on a difference that is only the sites' scatter, and the margin is only about one standard error of a difference. From each method's conduction edge, 29 levels lay on average 0.57 eV higher in r²SCAN than in the RPA with G₀W₀'s edge, and 0.40 higher in HSE06 (19 and 14% of G₀W₀'s gap). DD-PBE0's and HISS's differed from the RPA's by 2 and 5% of it (root mean squares), though their gaps are 17% wider. In a larger sample r²SCAN's offset from the RPA was about 60% greater in Ga₂O₃ than in In-rich films, and HSE06's 35% (from seven and eight levels), so both probably understate a fall in levels with Ga. Shallow forms may ionise in a larger cell, and are commonest in films with little Ga. We found no measured energy of H₂ in such a film, so that is unchecked. In crystalline ZnO, r²SCAN's harmonic H–H stretch was 1.4% under the one that measured lines imply."], "members": [{"member": "In:Ga:Zn = 1:0:5, cooled at 30 K/ps", "note": "Over 4 of 6 sites, with a standard error of about 0.03.", "r²SCAN": 0.42, "HSE06": 0.54, "DD-PBE0": 0.52, "HISS": 0.45, "HSE06, relaxed": 0.54}, {"member": "In:Ga:Zn = 0:1:5, cooled at 30 K/ps", "note": "Over 7 of 7 sites, with a standard error of about 0.04.", "r²SCAN": 0.05, "HSE06": 0.17, "DD-PBE0": 0.15, "HISS": 0.1, "HSE06, relaxed": 0.17}], "agreement": {"margin": 0.05, "all methods": {"on_each_member's_sign": {"agree": 1, "disagree": 0, "too_close_to_tell": 1}, "on_each_pair's_order": {"agree": 1, "disagree": 0}}, "HSE06 against r²SCAN": {"on_each_member's_sign": {"agree": 1, "disagree": 0, "too_close_to_tell": 1}, "on_each_pair's_order": {"agree": 1, "disagree": 0}, "mean_difference": 0.12, "mean_absolute_difference_as_percent_of_the_mean_size": 51.1, "mean_absolute_difference_in_changes_between_members_as_percent_of_their_mean_size": 0.0}, "DD-PBE0 against r²SCAN": {"on_each_member's_sign": {"agree": 1, "disagree": 0, "too_close_to_tell": 1}, "on_each_pair's_order": {"agree": 1, "disagree": 0}, "mean_difference": 0.1, "mean_absolute_difference_as_percent_of_the_mean_size": 42.6, "mean_absolute_difference_in_changes_between_members_as_percent_of_their_mean_size": 0.0}, "HISS against r²SCAN": {"on_each_member's_sign": {"agree": 1, "disagree": 0, "too_close_to_tell": 1}, "on_each_pair's_order": {"agree": 1, "disagree": 0}, "mean_difference": 0.04, "mean_absolute_difference_as_percent_of_the_mean_size": 17.0, "mean_absolute_difference_in_changes_between_members_as_percent_of_their_mean_size": 5.4}, "HSE06, relaxed against r²SCAN": {"on_each_member's_sign": {"agree": 1, "disagree": 0, "too_close_to_tell": 1}, "on_each_pair's_order": {"agree": 1, "disagree": 0}, "mean_difference": 0.12, "mean_absolute_difference_as_percent_of_the_mean_size": 51.1, "mean_absolute_difference_in_changes_between_members_as_percent_of_their_mean_size": 0.0}}}, {"quantity": "the mean over sites of the barrier of the lowest hop found at charge 0 (from H₂ to one H on metal and a hydroxyl), in eV", "methods_and_checks": ["Plane-wave PAW DFT, in periodic amorphous cells of about 72 metal atoms that a learned potential quenched and r²SCAN relaxed. r²SCAN found the structures, and the hybrids are single points there. DD-PBE0 has 1/ε∞ of exact exchange, and HISS is a double range-separated hybrid. \"HSE06, relaxed\" is no single point, but has each structure converged again in HSE06. At each charge DFT relaxed starting structures about the site, and for a full shell that stayed there a learned potential proposed more. The lowest form at the site was taken, which needn't be the lowest in the cell. Where hops were searched, it then settled, step by step, into any lower minimum that it reaches with its electrons kept, either over less than 0.2 eV or, if that minimum is no hop away, by a way no higher than its lowest hop. Values are for the settled form unless they say otherwise. Only intact H₂ was searched, and a split pair may lie lower. Its turning is treated as a harmonic vibration, which is crude in a wide void. A hop moves an O or H by over 1.5 Å to another site, or changes what an H is bonded to. It keeps any trapped electrons at every minimum and saddle on its way, and in r²SCAN has a barrier back of at least 0.15 eV. Its barrier is r²SCAN's highest saddle over the start, with no zero-point energy or correction for images. Where it has several, those within 0.1 eV of that one were tested too, and some lower ones, as where its prefactor is large. Its rate adds the waiting time over any of them that lengthens the wait by a quarter or more in some method. An untested one may still be the slowest. A rate is along that one way, and counts no time in any minimum but the start. A hop's end may fall further. A single hop may be undone, so these aren't the activation energies of diffusion. A hop is a site's lowest of its sort in r²SCAN, even where the defect would sooner ionise. A site has no value where none of that sort was converged, and may have none where its search suggests a lower one, so those that have one needn't be typical. Nor has it one in a method in which the hop is shallow, with a filled level at its start or a counted saddle over the conduction edge or within 0.3 eV of it. Two sites of a cell that give the same values, as where they lead to one form, count once. The methods share their sites, so they can agree on a difference that is only the sites' scatter, and the margin is only about one standard error of a difference. Against the RPA at the same structures, 36 barriers of defects with H were on average 12% lower in r²SCAN, and 7 to 8% in HSE06 and DD-PBE0, while HISS's scattered by 12%. For 24 of bare vacancies, the root mean square difference was 5% in HSE06 and DD-PBE0, 10% in r²SCAN and 14% in HISS. Converged again in cells eight times as large, in r²SCAN at the lower cutoff, 61 barriers moved by 0.10 eV (root mean square; 12% of their mean), and most where the defect rearranges the film widely. Nine more had saddles whose filled level lay over r²SCAN's conduction edge or within 0.3 eV of it, and at least four of those ionised. Even with their electrons kept at the defect, the nine fell by 25% on average (17% in HSE06 at those structures), and two by over 75%. We found no measured barrier or rate that is known to be this defect's, so these values are unchecked. Models of films' anneals and transistors' drift that were built on like calculations have missed their tests against measurements."], "members": [{"member": "In:Ga:Zn = 1:0:5, cooled at 30 K/ps", "note": "Over 4 of 6 sites, with a standard error of about 0.12.", "r²SCAN": 0.48, "HSE06": 0.46, "DD-PBE0": 0.47, "HISS": 0.48, "HSE06, relaxed": 0.47}, {"member": "In:Ga:Zn = 0:1:5, cooled at 30 K/ps", "note": "Over 7 of 7 sites, with a standard error of about 0.08.", "r²SCAN": 0.53, "HSE06": 0.53, "DD-PBE0": 0.55, "HISS": 0.62, "HSE06, relaxed": 0.54}], "agreement": {"margin": 0.17, "all methods": {"on_each_member's_sign": {"agree": 2, "disagree": 0}, "on_each_pair's_order": {"agree": 0, "disagree": 0, "too_close_to_tell": 1}}, "HSE06 against r²SCAN": {"on_each_member's_sign": {"agree": 2, "disagree": 0}, "on_each_pair's_order": {"agree": 0, "disagree": 0, "too_close_to_tell": 1}, "mean_difference": -0.01, "mean_absolute_difference_as_percent_of_the_mean_size": 2.0, "mean_absolute_difference_in_changes_between_members_as_percent_of_their_mean_size": null}, "DD-PBE0 against r²SCAN": {"on_each_member's_sign": {"agree": 2, "disagree": 0}, "on_each_pair's_order": {"agree": 0, "disagree": 0, "too_close_to_tell": 1}, "mean_difference": 0.005, "mean_absolute_difference_as_percent_of_the_mean_size": 3.0, "mean_absolute_difference_in_changes_between_members_as_percent_of_their_mean_size": null}, "HISS against r²SCAN": {"on_each_member's_sign": {"agree": 2, "disagree": 0}, "on_each_pair's_order": {"agree": 0, "disagree": 0, "too_close_to_tell": 1}, "mean_difference": 0.045, "mean_absolute_difference_as_percent_of_the_mean_size": 8.9, "mean_absolute_difference_in_changes_between_members_as_percent_of_their_mean_size": null}, "HSE06, relaxed against r²SCAN": {"on_each_member's_sign": {"agree": 2, "disagree": 0}, "on_each_pair's_order": {"agree": 0, "disagree": 0, "too_close_to_tell": 1}, "mean_difference": 0.0, "mean_absolute_difference_as_percent_of_the_mean_size": 2.0, "mean_absolute_difference_in_changes_between_members_as_percent_of_their_mean_size": null}}}, {"quantity": "the mean over sites of log10 of the rate per second of the lowest hop found at charge 0 (from H₂ to one H on metal and a hydroxyl), at 400 °C", "methods_and_checks": ["Plane-wave PAW DFT, in periodic amorphous cells of about 72 metal atoms that a learned potential quenched and r²SCAN relaxed. r²SCAN found the structures, and the hybrids are single points there. DD-PBE0 has 1/ε∞ of exact exchange, and HISS is a double range-separated hybrid. \"HSE06, relaxed\" is no single point, but has each structure converged again in HSE06. At each charge DFT relaxed starting structures about the site, and for a full shell that stayed there a learned potential proposed more. The lowest form at the site was taken, which needn't be the lowest in the cell. Where hops were searched, it then settled, step by step, into any lower minimum that it reaches with its electrons kept, either over less than 0.2 eV or, if that minimum is no hop away, by a way no higher than its lowest hop. Values are for the settled form unless they say otherwise. Only intact H₂ was searched, and a split pair may lie lower. Its turning is treated as a harmonic vibration, which is crude in a wide void. A hop moves an O or H by over 1.5 Å to another site, or changes what an H is bonded to. It keeps any trapped electrons at every minimum and saddle on its way, and in r²SCAN has a barrier back of at least 0.15 eV. Its barrier is r²SCAN's highest saddle over the start, with no zero-point energy or correction for images. Where it has several, those within 0.1 eV of that one were tested too, and some lower ones, as where its prefactor is large. Its rate adds the waiting time over any of them that lengthens the wait by a quarter or more in some method. An untested one may still be the slowest. A rate is along that one way, and counts no time in any minimum but the start. A hop's end may fall further. A single hop may be undone, so these aren't the activation energies of diffusion. A hop is a site's lowest of its sort in r²SCAN, even where the defect would sooner ionise. A site has no value where none of that sort was converged, and may have none where its search suggests a lower one, so those that have one needn't be typical. Nor has it one in a method in which the hop is shallow, with a filled level at its start or a counted saddle over the conduction edge or within 0.3 eV of it. Rates are from harmonic transition-state theory with quantum modes and no thermal expansion, times Skodje and Truhlar's tunnelling factor for a parabolic barrier. A prefactor is one saddle's rate divided by exp(−barrier/kT), so it includes the zero-point energy, which the barrier leaves out. Every method's rate has r²SCAN's prefactor, in which any other mode within 15 cm⁻¹ of zero counts as 15. Two sites of a cell that give the same values, as where they lead to one form, count once. The methods share their sites, so they can agree on a difference that is only the sites' scatter, and the margin is only about one standard error of a difference. Against the RPA at the same structures, 36 barriers of defects with H were on average 12% lower in r²SCAN, and 7 to 8% in HSE06 and DD-PBE0, while HISS's scattered by 12%. For 24 of bare vacancies, the root mean square difference was 5% in HSE06 and DD-PBE0, 10% in r²SCAN and 14% in HISS. Converged again in cells eight times as large, in r²SCAN at the lower cutoff, 61 barriers moved by 0.10 eV (root mean square; 12% of their mean), and most where the defect rearranges the film widely. Nine more had saddles whose filled level lay over r²SCAN's conduction edge or within 0.3 eV of it, and at least four of those ionised. Even with their electrons kept at the defect, the nine fell by 25% on average (17% in HSE06 at those structures), and two by over 75%. We found no measured barrier or rate that is known to be this defect's, so these values are unchecked. Models of films' anneals and transistors' drift that were built on like calculations have missed their tests against measurements."], "members": [{"member": "In:Ga:Zn = 1:0:5, cooled at 30 K/ps", "note": "Over 4 of 6 sites, with a standard error of about 0.66.", "r²SCAN": 8.6, "HSE06": 8.8, "DD-PBE0": 8.7, "HISS": 8.5, "HSE06, relaxed": 8.8}, {"member": "In:Ga:Zn = 0:1:5, cooled at 30 K/ps", "note": "Over 7 of 7 sites, with a standard error of about 0.70.", "r²SCAN": 8.4, "HSE06": 8.4, "DD-PBE0": 8.2, "HISS": 7.7, "HSE06, relaxed": 8.4}], "agreement": {"margin": 0.99, "all methods": {"on_each_member's_sign": {"agree": 2, "disagree": 0}, "on_each_pair's_order": {"agree": 0, "disagree": 0, "too_close_to_tell": 1}}, "HSE06 against r²SCAN": {"on_each_member's_sign": {"agree": 2, "disagree": 0}, "on_each_pair's_order": {"agree": 0, "disagree": 0, "too_close_to_tell": 1}, "mean_difference": 0.1, "mean_absolute_difference_as_percent_of_the_mean_size": 1.2, "mean_absolute_difference_in_changes_between_members_as_percent_of_their_mean_size": null}, "DD-PBE0 against r²SCAN": {"on_each_member's_sign": {"agree": 2, "disagree": 0}, "on_each_pair's_order": {"agree": 0, "disagree": 0, "too_close_to_tell": 1}, "mean_difference": -0.05, "mean_absolute_difference_as_percent_of_the_mean_size": 1.8, "mean_absolute_difference_in_changes_between_members_as_percent_of_their_mean_size": null}, "HISS against r²SCAN": {"on_each_member's_sign": {"agree": 2, "disagree": 0}, "on_each_pair's_order": {"agree": 0, "disagree": 0, "too_close_to_tell": 1}, "mean_difference": -0.4, "mean_absolute_difference_as_percent_of_the_mean_size": 4.7, "mean_absolute_difference_in_changes_between_members_as_percent_of_their_mean_size": null}, "HSE06, relaxed against r²SCAN": {"on_each_member's_sign": {"agree": 2, "disagree": 0}, "on_each_pair's_order": {"agree": 0, "disagree": 0, "too_close_to_tell": 1}, "mean_difference": 0.1, "mean_absolute_difference_as_percent_of_the_mean_size": 1.2, "mean_absolute_difference_in_changes_between_members_as_percent_of_their_mean_size": null}}}, {"quantity": "the mean over sites of the barrier of the lowest hop found at charge 0 (H₂ moves to another place), in eV", "methods_and_checks": ["Plane-wave PAW DFT, in periodic amorphous cells of about 72 metal atoms that a learned potential quenched and r²SCAN relaxed. r²SCAN found the structures, and the hybrids are single points there. DD-PBE0 has 1/ε∞ of exact exchange, and HISS is a double range-separated hybrid. \"HSE06, relaxed\" is no single point, but has each structure converged again in HSE06. At each charge DFT relaxed starting structures about the site, and for a full shell that stayed there a learned potential proposed more. The lowest form at the site was taken, which needn't be the lowest in the cell. Where hops were searched, it then settled, step by step, into any lower minimum that it reaches with its electrons kept, either over less than 0.2 eV or, if that minimum is no hop away, by a way no higher than its lowest hop. Values are for the settled form unless they say otherwise. Only intact H₂ was searched, and a split pair may lie lower. Its turning is treated as a harmonic vibration, which is crude in a wide void. A hop moves an O or H by over 1.5 Å to another site, or changes what an H is bonded to. It keeps any trapped electrons at every minimum and saddle on its way, and in r²SCAN has a barrier back of at least 0.15 eV. Its barrier is r²SCAN's highest saddle over the start, with no zero-point energy or correction for images. Where it has several, those within 0.1 eV of that one were tested too, and some lower ones, as where its prefactor is large. Its rate adds the waiting time over any of them that lengthens the wait by a quarter or more in some method. An untested one may still be the slowest. A rate is along that one way, and counts no time in any minimum but the start. A hop's end may fall further. A single hop may be undone, so these aren't the activation energies of diffusion. A hop is a site's lowest of its sort in r²SCAN, even where the defect would sooner ionise. A site has no value where none of that sort was converged, and may have none where its search suggests a lower one, so those that have one needn't be typical. Nor has it one in a method in which the hop is shallow, with a filled level at its start or a counted saddle over the conduction edge or within 0.3 eV of it. Two sites of a cell that give the same values, as where they lead to one form, count once. The methods share their sites, so they can agree on a difference that is only the sites' scatter, and the margin is only about one standard error of a difference. Against the RPA at the same structures, 36 barriers of defects with H were on average 12% lower in r²SCAN, and 7 to 8% in HSE06 and DD-PBE0, while HISS's scattered by 12%. For 24 of bare vacancies, the root mean square difference was 5% in HSE06 and DD-PBE0, 10% in r²SCAN and 14% in HISS. Converged again in cells eight times as large, in r²SCAN at the lower cutoff, 61 barriers moved by 0.10 eV (root mean square; 12% of their mean), and most where the defect rearranges the film widely. Nine more had saddles whose filled level lay over r²SCAN's conduction edge or within 0.3 eV of it, and at least four of those ionised. Even with their electrons kept at the defect, the nine fell by 25% on average (17% in HSE06 at those structures), and two by over 75%. We found no measured barrier or rate that is known to be this defect's, so these values are unchecked. Models of films' anneals and transistors' drift that were built on like calculations have missed their tests against measurements."], "members": [{"member": "In:Ga:Zn = 1:0:5, cooled at 30 K/ps", "note": "Over 4 of 6 sites, with a standard error of about 0.07.", "r²SCAN": 0.71, "HSE06": 0.68, "DD-PBE0": 0.69, "HISS": 0.7, "HSE06, relaxed": 0.69}, {"member": "In:Ga:Zn = 0:1:5, cooled at 30 K/ps", "note": "Over 6 of 7 sites, with a standard error of about 0.12.", "r²SCAN": 0.85, "HSE06": 0.85, "DD-PBE0": 0.86, "HISS": 0.88, "HSE06, relaxed": 0.85}], "agreement": {"margin": 0.17, "all methods": {"on_each_member's_sign": {"agree": 2, "disagree": 0}, "on_each_pair's_order": {"agree": 0, "disagree": 0, "too_close_to_tell": 1}}, "HSE06 against r²SCAN": {"on_each_member's_sign": {"agree": 2, "disagree": 0}, "on_each_pair's_order": {"agree": 0, "disagree": 0, "too_close_to_tell": 1}, "mean_difference": -0.015, "mean_absolute_difference_as_percent_of_the_mean_size": 1.9, "mean_absolute_difference_in_changes_between_members_as_percent_of_their_mean_size": null}, "DD-PBE0 against r²SCAN": {"on_each_member's_sign": {"agree": 2, "disagree": 0}, "on_each_pair's_order": {"agree": 0, "disagree": 0, "too_close_to_tell": 1}, "mean_difference": -0.005, "mean_absolute_difference_as_percent_of_the_mean_size": 1.9, "mean_absolute_difference_in_changes_between_members_as_percent_of_their_mean_size": null}, "HISS against r²SCAN": {"on_each_member's_sign": {"agree": 2, "disagree": 0}, "on_each_pair's_order": {"agree": 0, "disagree": 0, "too_close_to_tell": 1}, "mean_difference": 0.01, "mean_absolute_difference_as_percent_of_the_mean_size": 2.6, "mean_absolute_difference_in_changes_between_members_as_percent_of_their_mean_size": null}, "HSE06, relaxed against r²SCAN": {"on_each_member's_sign": {"agree": 2, "disagree": 0}, "on_each_pair's_order": {"agree": 0, "disagree": 0, "too_close_to_tell": 1}, "mean_difference": -0.01, "mean_absolute_difference_as_percent_of_the_mean_size": 1.3, "mean_absolute_difference_in_changes_between_members_as_percent_of_their_mean_size": null}}}, {"quantity": "the mean over sites of log10 of the rate per second of the lowest hop found at charge 0 (H₂ moves to another place), at 400 °C", "methods_and_checks": ["Plane-wave PAW DFT, in periodic amorphous cells of about 72 metal atoms that a learned potential quenched and r²SCAN relaxed. r²SCAN found the structures, and the hybrids are single points there. DD-PBE0 has 1/ε∞ of exact exchange, and HISS is a double range-separated hybrid. \"HSE06, relaxed\" is no single point, but has each structure converged again in HSE06. At each charge DFT relaxed starting structures about the site, and for a full shell that stayed there a learned potential proposed more. The lowest form at the site was taken, which needn't be the lowest in the cell. Where hops were searched, it then settled, step by step, into any lower minimum that it reaches with its electrons kept, either over less than 0.2 eV or, if that minimum is no hop away, by a way no higher than its lowest hop. Values are for the settled form unless they say otherwise. Only intact H₂ was searched, and a split pair may lie lower. Its turning is treated as a harmonic vibration, which is crude in a wide void. A hop moves an O or H by over 1.5 Å to another site, or changes what an H is bonded to. It keeps any trapped electrons at every minimum and saddle on its way, and in r²SCAN has a barrier back of at least 0.15 eV. Its barrier is r²SCAN's highest saddle over the start, with no zero-point energy or correction for images. Where it has several, those within 0.1 eV of that one were tested too, and some lower ones, as where its prefactor is large. Its rate adds the waiting time over any of them that lengthens the wait by a quarter or more in some method. An untested one may still be the slowest. A rate is along that one way, and counts no time in any minimum but the start. A hop's end may fall further. A single hop may be undone, so these aren't the activation energies of diffusion. A hop is a site's lowest of its sort in r²SCAN, even where the defect would sooner ionise. A site has no value where none of that sort was converged, and may have none where its search suggests a lower one, so those that have one needn't be typical. Nor has it one in a method in which the hop is shallow, with a filled level at its start or a counted saddle over the conduction edge or within 0.3 eV of it. Rates are from harmonic transition-state theory with quantum modes and no thermal expansion, times Skodje and Truhlar's tunnelling factor for a parabolic barrier. A prefactor is one saddle's rate divided by exp(−barrier/kT), so it includes the zero-point energy, which the barrier leaves out. Every method's rate has r²SCAN's prefactor, in which any other mode within 15 cm⁻¹ of zero counts as 15. Two sites of a cell that give the same values, as where they lead to one form, count once. The methods share their sites, so they can agree on a difference that is only the sites' scatter, and the margin is only about one standard error of a difference. Against the RPA at the same structures, 36 barriers of defects with H were on average 12% lower in r²SCAN, and 7 to 8% in HSE06 and DD-PBE0, while HISS's scattered by 12%. For 24 of bare vacancies, the root mean square difference was 5% in HSE06 and DD-PBE0, 10% in r²SCAN and 14% in HISS. Converged again in cells eight times as large, in r²SCAN at the lower cutoff, 61 barriers moved by 0.10 eV (root mean square; 12% of their mean), and most where the defect rearranges the film widely. Nine more had saddles whose filled level lay over r²SCAN's conduction edge or within 0.3 eV of it, and at least four of those ionised. Even with their electrons kept at the defect, the nine fell by 25% on average (17% in HSE06 at those structures), and two by over 75%. We found no measured barrier or rate that is known to be this defect's, so these values are unchecked. Models of films' anneals and transistors' drift that were built on like calculations have missed their tests against measurements."], "members": [{"member": "In:Ga:Zn = 1:0:5, cooled at 30 K/ps", "note": "Over 4 of 6 sites, with a standard error of about 0.49.", "r²SCAN": 6.7, "HSE06": 6.9, "DD-PBE0": 6.9, "HISS": 6.8, "HSE06, relaxed": 6.9}, {"member": "In:Ga:Zn = 0:1:5, cooled at 30 K/ps", "note": "Over 6 of 7 sites, with a standard error of about 1.05.", "r²SCAN": 5.6, "HSE06": 5.6, "DD-PBE0": 5.5, "HISS": 5.4, "HSE06, relaxed": 5.6}], "agreement": {"margin": 1.48, "all methods": {"on_each_member's_sign": {"agree": 2, "disagree": 0}, "on_each_pair's_order": {"agree": 0, "disagree": 0, "too_close_to_tell": 1}}, "HSE06 against r²SCAN": {"on_each_member's_sign": {"agree": 2, "disagree": 0}, "on_each_pair's_order": {"agree": 0, "disagree": 0, "too_close_to_tell": 1}, "mean_difference": 0.1, "mean_absolute_difference_as_percent_of_the_mean_size": 1.6, "mean_absolute_difference_in_changes_between_members_as_percent_of_their_mean_size": null}, "DD-PBE0 against r²SCAN": {"on_each_member's_sign": {"agree": 2, "disagree": 0}, "on_each_pair's_order": {"agree": 0, "disagree": 0, "too_close_to_tell": 1}, "mean_difference": 0.05, "mean_absolute_difference_as_percent_of_the_mean_size": 2.4, "mean_absolute_difference_in_changes_between_members_as_percent_of_their_mean_size": null}, "HISS against r²SCAN": {"on_each_member's_sign": {"agree": 2, "disagree": 0}, "on_each_pair's_order": {"agree": 0, "disagree": 0, "too_close_to_tell": 1}, "mean_difference": -0.05, "mean_absolute_difference_as_percent_of_the_mean_size": 2.4, "mean_absolute_difference_in_changes_between_members_as_percent_of_their_mean_size": null}, "HSE06, relaxed against r²SCAN": {"on_each_member's_sign": {"agree": 2, "disagree": 0}, "on_each_pair's_order": {"agree": 0, "disagree": 0, "too_close_to_tell": 1}, "mean_difference": 0.1, "mean_absolute_difference_as_percent_of_the_mean_size": 1.6, "mean_absolute_difference_in_changes_between_members_as_percent_of_their_mean_size": null}}}]}